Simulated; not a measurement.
{"formula": "Mn2RhPt", "space_group": "I4/mmm", "property": "optical response and colour of a metal", "method": {"name": "r²SCAN", "program": "dft", "known_error": "In our tests on 21 metals, its reflectance near 633 nm missed the measured one by 4 percentage points in the median, but by 19 to 28 in copper, TiN and AuAl₂, and in an earlier test by 38 in VN."}, "notes": ["The spectrum is that of independent particles, without local fields or spin–orbit coupling. The free electrons' damping isn't calculated, but taken as 0.1 eV. The transitions between bands are smeared by 0.1 eV, and their lifetimes, which would smooth peaks and dips, are left out.", "A reflectance is a flat surface's at normal incidence, and the colour is that of its mirror reflection in daylight. They and ε are means over polarisations. The film is free-standing and has that mean ε, and the sunlight is AM1.5G. The sphere is far smaller than the wavelength, and a value for a range is a mean over photon energy. The dip is the lowest clear local minimum from 390 to 750 nm, and its place is only rough.", "These are the figures of the magnetic order that is given, and can change much with that order. The plasma energy and colour can be far off if the moments are false.", "The lowest plasmon is taken as the first energy at which ε₁ rises through zero with an ε₂ under 2, or under 5 if that zero is sharp. The strongest peak of energy loss can lie far higher. Over 8 eV ε₁ often grazes zero, so the plasmon can be many eV wide, and another zero could have counted. Its energy hasn't been tested against measurement.", "The remaining notes are on the crystal's structure and ground state.", "r²SCAN can give a metal moments that are too large, or that the real one lacks, and can choose the wrong order.", "r²SCAN's large moments on Mn made several metals' volumes over 5% too large in our tests."], "caution": "The crystal's structure or ground state is in some doubt; see the notes after the results.", "values": {"unscreened_plasma_energy_of_free_electrons_eV": 3.86, "least_unscreened_plasma_energy_over_polarisations_eV": 3.24, "polarisation_of_plasmon_and_onset": "across c", "lowest_plasmon_eV": 21.73, "interband_onset_eV": null, "reflectance_percent": {"450 nm": 64, "550 nm": 65, "633 nm": 60, "650 nm": 59}, "permittivity_at_633_nm": {"ε1": 16, "ε2": 40}, "dip_in_reflectance": {"wavelength_nm": 410, "reflectance_percent": 58}, "interband_ε2": {"0.5 eV": 34, "0.75 eV": 27, "1 eV": 25, "1.25 eV": 23, "1.5 eV": 25, "2 eV": 40, "3 eV": 20, "5 eV": 6.2}, "colour_CIELAB": {"L*": 84, "a*": -5, "b*": 0, "C*": 5}, "sunlight_absorbed_by_an_opaque_piece_percent": 40, "daylight_through_a_10_nm_film_percent": 9, "width_of_hyperbolic_range_eV": 0.0, "absorption_of_a_small_sphere_in_water_um2_per_um3": {"400 to 700 nm": 8.5, "700 to 1350 nm": 3.5}, "mean_interband_ε2_from_800_to_2500_nm": 25}, "structure": {"cell": {"a": 3.955, "c": 7.262}, "sites": [["Mn", "4d", 0, 0.5, 0.25], ["Rh", "2a", 0, 0, 0], ["Pt", "2b", 0, 0, 0.5]], "relaxed_in": "r²SCAN", "starting_structure": "a calculated one from the Open Quantum Materials Database"}, "ground_state": {"method": "r²SCAN", "program": "dft", "energy_above_hull_meV_per_atom": 2, "magnetic_order": "antiferromagnetic"}, "notes_on_the_results": {"notes": ["The free electrons' plasma energy is 3.86 eV (4.1 across c and 3.2 along c). The plasmon is given for light polarised across c, where the crystal conducts best. That polarisation's ε₁ first rises through zero at 1.02 eV, but with an ε₂ of 29 that is too damped to count as a plasmon. The lowest zero that is sharp, or has little loss, is the plasmon at 21.73 eV.", "Up to 8 eV, the mean ε₂ of the transitions between bands has a local peak of 47 at 2.2 eV. For light polarised across c, the ε₂ of the transitions between bands is already over 1 at 0.3 eV, the lowest energy that is looked at, so no onset is given. A clear window, in which it stays under 1 just above the plasmon, is looked for only where the plasmon lies under 5 eV.", "At 633 nm, depending on the polarisation, it reflects 57% across c and 64% along c, a contrast of 7 points.", "The absorption of a small sphere of it in water has no strong, clear peak between 0.5 and 5 eV, but rises to 85 μm² per μm³ by 5 eV. The sphere's plasmon needs ε₁ near −3.5 and a small ε₂.", "From 0.68 eV to 1.02 eV, ε₁ is negative for one polarisation and positive for another, and that is the widest of several such stretches. But to count as hyperbolic it has to be larger in size than ε₂ in both, and no such range is 0.05 eV wide. Within that stretch it comes nearest at 0.72 eV, where ε is −7.5 + 35i across c and 4.5 + 21i along c.", "The remaining notes are on the crystal's structure and ground state.", "The crystal's relaxation began in space group Fm-3m with 4 atoms in the primitive cell, and didn't keep that symmetry.", "Against the structure on which the magnetic orders were first compared, the lowest one's relaxation strains the crystal by up to 16.9%."]}, "run_times": {"this_property": ["r²SCAN single point with independent-particle optics (8 atoms, 810 k-points, 405-point k-mesh for the optics, 142 bands, k·p interpolation between the k-points, spin-polarised): 2.8 min on 4 vCPUs (AMD EPYC)."]}}